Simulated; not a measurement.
{"formula": "LaMg", "space_group": "Pm-3m", "property": "relaxed structure and ground state", "method": {"name": "r²SCAN+rVV10", "program": "dft", "in_general": "The crystal is relaxed with density functional theory in a plane-wave PAW code, using r²SCAN+rVV10, with spin. That is r²SCAN, a meta-GGA functional, with the nonlocal rVV10 term for dispersion forces. DFT starts from a learned potential's guess (PET-MAD or PET-OMat) where that lies near the starting structure, and from the starting structure too where the guess goes far. A few collinear magnetic orders are tried wherever a moment survives, and the relaxation keeps the starting symmetry unless such an order lowers it. All this is at 0 K, for perfectly ordered crystals, without zero-point energy, spin–orbit coupling or a Hubbard U."}, "structure": {"cell": {"a": 3.962}, "sites": [["La", "1a", 0, 0, 0], ["Mg", "1b", 0.5, 0.5, 0.5]], "relaxed_in": "r²SCAN+rVV10", "starting_structure": "a measured one from the Crystallography Open Database", "before_relaxation": {"space_group": "Pm-3m", "cell": {"a": 3.97}, "sites": [["La", "1a", 0, 0, 0], ["Mg", "1b", 0.5, 0.5, 0.5]]}}, "values": {"volume_Å3_per_atom": 31.09, "density_g_per_cm3": 4.36, "formation_energy_eV_per_atom": -0.115, "cohesive_energy_eV_per_atom": 3.14, "band_gap_eV": 0.0, "magnetic_order": "none"}, "measured": ["Measured at an unlisted temperature: a = 3.970 Å (Iandelli and Palenzona, Journal of the Less-Common Metals 9, 1, 1965; COD 1523871). The relaxed volume is 0.6% smaller."], "notes_on_the_results": {"notes": ["Relaxed LaMg: space group Pm-3m, 2 atoms in the primitive cell, 31.09 Å³ per atom, 4.36 g/cm³", "Neighbours: La has 8 Mg at 3.43 Å and 6 La at 3.96 Å. Mg has 8 La at 3.43 Å [cube]. The shortest Mg–Mg distance is 3.96 Å.", "Formation energy: −0.115 eV per atom, from double hcp La (space group P6_3/mmc) and hcp Mg (space group P6_3/mmc).", "Cohesive energy: 3.14 eV per atom, from free atoms. The elements' own are La 4.23, Mg 1.82. The calculated values leave out spin–orbit coupling.", "Magnetism: no moments. No lower state came from starting with parallel or opposed spins.", "Band gap (r²SCAN+rVV10): none, so it is a metal. The density of states at the Fermi level, averaged over about 0.1 eV, is 1.04 per eV per atom."]}, "run_times": {"this_calculation": ["r²SCAN+rVV10 single point, 8 runs: from 3 s (2 atoms, 864 k-points, spin-polarised, light settings) to 8 s (4 atoms, 432 k-points, spin-polarised, light settings) on 4 vCPUs, summing to 39 s.", "r²SCAN+rVV10 relaxation, 2 runs (2 atoms): 4 s (3,456 k-points, 2 steps) and 6 s (1,458 k-points, 4 steps) on 4 vCPUs.", "r²SCAN+rVV10 single point with band energies (2 atoms, 686 k-points, bands at 140 k-points): 4 s on 4 vCPUs (Intel Xeon).", "Together these used 3.5 vCPU-minutes."]}}